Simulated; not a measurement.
{"formula": "CaB6O10", "space_group": "P2_1/c", "property": "electronic permittivity and Born charges", "method": {"name": "HSE06 perturbation theory, with the ions held, on the structure from r²SCAN", "program": "dft", "known_error": "In our tests of HSE06 on 19 crystals without moments, the electronic permittivity was typically 2% from the measured one, and at worst 35% too low."}, "notes": ["The indices and the reflectance, at normal incidence, hold well below the gap and above the vibrations, and the polarisability is by Clausius and Mossotti's relation. A single permittivity is a mean over directions, and the single index and the reflectance follow from the mean electronic permittivity. The principal indices are listed lowest first, and the birefringence is their spread.", "Tensors have x along a and y in the plane of a and b, and a Born tensor is that of the atom at its site's listed position, with a row for each direction of the field. An element's sites are numbered in the structure's order.", "The structure's stability wasn't tested in HSE06.", "The remaining notes are on the crystal's structure and ground state.", "The gap in r²SCAN is typically 20 to 30% too narrow, by our tests."], "structure": {"cell": {"a": 9.81, "b": 8.715, "c": 9.094, "beta": 116.8}, "sites": [["Ca", "4e", 0.2208, 0.1155, 0.4611], ["B", "4e", 0.0824, 0.0254, 0.7641], ["B", "4e", 0.0815, 0.735, 0.3776], ["B", "4e", 0.2167, 0.53, 0.5624], ["B", "4e", 0.3251, 0.5542, 0.2532], ["B", "4e", 0.4433, 0.1199, 0.2808], ["B", "4e", 0.4981, 0.2277, 0.0596], ["O", "4e", 0.0237, 0.6331, 0.2495], ["O", "4e", 0.0509, 0.6124, 0.8504], ["O", "4e", 0.1547, 0.0768, 0.9362], ["O", "4e", 0.169, 0.6822, 0.5344], ["O", "4e", 0.1961, 0.033, 0.6982], ["O", "4e", 0.3189, 0.0064, 0.219], ["O", "4e", 0.3741, 0.6382, 0.3966], ["O", "4e", 0.4048, 0.549, 0.1632], ["O", "4e", 0.4216, 0.2308, 0.1531], ["O", "4e", 0.4302, 0.1902, 0.4192]], "relaxed_in": "r²SCAN", "starting_structure": "a calculated one from the Materials Project"}, "values": {"electronic_permittivity": 2.5, "refractive_index": 1.58, "principal_refractive_indices": [1.56, 1.575, 1.607], "birefringence": 0.047, "reflectance_below_the_gap": 0.051, "electronic_polarisability_Å3_per_formula_unit": 13.8, "electronic_permittivity_tensor": [[2.44, 0, 0.04], [0, 2.48, 0], [0.04, 0, 2.57]], "born_charges_e": [{"site": "Ca", "mean": 2.45, "tensor": [[2.45, 0.24, 0.23], [0.25, 2.4, -0.08], [0.22, -0.02, 2.51]]}, {"site": "B1", "mean": 2.53, "tensor": [[2.71, 0, 0.11], [-0.31, 2.38, -0.37], [0.07, -0.15, 2.49]]}, {"site": "B2", "mean": 2.19, "tensor": [[1.01, -0.49, 0.33], [-0.33, 3.1, -0.24], [0.2, -0.17, 2.45]]}, {"site": "B3", "mean": 2.15, "tensor": [[1.18, -0.44, 0.51], [-0.36, 2.44, -0.22], [0.45, -0.22, 2.83]]}, {"site": "B4", "mean": 2.04, "tensor": [[2.53, 0.59, -0.09], [0.4, 1.62, 0.66], [-0.25, 0.55, 1.99]]}, {"site": "B5", "mean": 2.63, "tensor": [[2.72, 0.1, -0.21], [0.01, 2.3, 0.22], [-0.13, 0.4, 2.87]]}, {"site": "B6", "mean": 2.17, "tensor": [[2.22, -0.44, -0.35], [-0.53, 1.77, -0.85], [-0.04, -0.9, 2.51]]}, {"site": "O1", "mean": -1.64, "tensor": [[-1.16, 0.35, -0.29], [0.19, -2.12, -0.42], [-0.26, -0.37, -1.62]]}, {"site": "O2", "mean": -1.71, "tensor": [[-1.22, -0.48, -0.47], [-0.37, -2.55, -0.58], [-0.35, -0.44, -1.37]]}, {"site": "O3", "mean": -1.57, "tensor": [[-0.95, -0.04, -0.13], [0.01, -1.53, 0.22], [-0.13, 0.19, -2.23]]}, {"site": "O4", "mean": -1.5, "tensor": [[-0.81, 0.44, -0.32], [0.36, -1.96, 0.57], [-0.29, 0.55, -1.72]]}, {"site": "O5", "mean": -1.67, "tensor": [[-2.48, 0.44, 0.14], [0.44, -1.22, 0.32], [0.22, 0.24, -1.3]]}, {"site": "O6", "mean": -1.67, "tensor": [[-1.38, -0.49, -0.46], [-0.43, -1.43, -0.57], [-0.39, -0.61, -2.21]]}, {"site": "O7", "mean": -1.44, "tensor": [[-1.47, -0.54, -0.17], [-0.52, -1.32, -0.69], [-0.22, -0.69, -1.54]]}, {"site": "O8", "mean": -1.61, "tensor": [[-2.29, -0.38, 0.17], [-0.35, -1.12, -0.29], [0.1, -0.23, -1.4]]}, {"site": "O9", "mean": -1.61, "tensor": [[-1.67, 0, 0.51], [-0.02, -1.35, 0.53], [0.46, 0.48, -1.81]]}, {"site": "O10", "mean": -1.75, "tensor": [[-1.38, 0.1, 0.49], [0, -1.41, -0.88], [0.33, -0.96, -2.45]]}]}, "ground_state": {"method": "r²SCAN", "program": "dft", "energy_above_hull_meV_per_atom": 0, "magnetic_order": "none"}, "run_times": {"this_property": ["HSE06 single point (68 atoms, 6 k-points): 31 s on 16 vCPUs (AMD EPYC).", "HSE06 DFPT permittivity and Born charges with their ground state (68 atoms, 6 k-points, further k-points of its own for the field's response): 2.6 min on 32 vCPUs (AMD EPYC).", "Together these used 93 vCPU-minutes."]}}